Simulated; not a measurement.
{"formula": "CaNiPtO4", "space_group": "Imma", "property": "band gap and magnetic moments under pressure", "method": {"name": "r²SCAN+U (U = 2.4 eV on Ni), from cells of slightly less and more volume with the shape and atoms relaxed, at 0 K", "program": "dft", "known_error": "In our tests of r²SCAN on nine mostly stiff crystals without moments, the gap's dE/d ln V was on average 1.0 eV from the measured one and its dE/dP 7 meV per GPa, though a soft crystal's error per GPa can be many times that, and those tests say nothing of a magnet's slopes."}, "notes": ["The slopes leave out spin–orbit coupling, which can change them.", "The remaining notes are on the crystal's structure and ground state.", "In our tests on oxides of divalent Mn or Ni, the gap in r²SCAN with a U was mostly too narrow, by up to 1.8 eV.", "r²SCAN+U can choose the wrong magnetic order, or give one to a crystal that really has none."], "caution": "Some of these results are doubtful; see the notes after them.", "structure": {"cell": {"a": 6.098, "b": 6.235, "c": 9.171}, "sites": [["Ca", "4e", 0, 0.25, 0.6374], ["Ni", "4c", 0.25, 0.25, 0.25], ["Pt", "4a", 0, 0, 0], ["O", "8h", 0, 0.0282, 0.2206], ["O", "8i", 0.2129, 0.25, 0.0159]], "relaxed_in": "r²SCAN+U (U = 2.4 eV on Ni)", "starting_structure": "a calculated one from the Alexandria database"}, "values": {"gap_slope_with_pressure_meV_per_GPa": -0.3, "gap_slope_with_log_volume_eV": 0.05, "least_direct_gap_slope_with_log_volume_eV": 0.78, "log_moment_slope_with_log_volume": 0.0, "hydrostatic_bulk_modulus_GPa": 144}, "ground_state": {"method": "r²SCAN+U", "program": "dft", "energy_above_hull_meV_per_atom": 66, "band_gap_eV": 1.47, "band_gap_with_spin_orbit_eV": 1.54, "magnetic_order": "antiferromagnetic"}, "notes_on_the_results": {"notes": ["With 2% less and more volume (steps of 0.02 in ln V), and the shape and atoms relaxed, in the same magnetic order, the pressure changes by +2.96 and −2.81 GPa, which is a bulk modulus of 144 GPa. Each 1% of volume changes a by 0.63%, b by 0.35% and c by 0.02%.", "The r²SCAN+U gap changes by −1 meV when squeezed and by +1 meV when stretched, so dE/d ln V is 0.05 eV and dE/dP is −0.3 meV per GPa.", "The least direct gap changes by −15 meV when squeezed and by +16 meV when stretched, so its dE/d ln V is 0.78 eV and its dE/dP is −5.4 meV per GPa.", "The integral of the spin density's size, which is 0.29 μB per atom, changes by +0.01% when squeezed and by −0.01% when stretched, so d ln m/d ln V is 0.00.", "Its elastic constants didn't settle whether the structure is mechanically stable, and these results are for it with its symmetry kept.", "A slope of under 1 eV in the volume is within the method's error, so even its sign is unsure."]}, "run_times": {"this_property": ["r²SCAN+U relaxation in a fixed cell, 8 runs (28 atoms, 120 k-points, spin-polarised): from 28 s (2 steps) to 82 s (5 steps) on 16 vCPUs, summing to 5.7 min.", "r²SCAN+U single point with band energies, 3 runs (28 atoms, 120 k-points, spin-polarised): from 28 s (bands at 48 k-points) to 38 s (bands at 49 k-points) on 16 vCPUs (AMD EPYC), summing to 98 s.", "Together these used 2.0 vCPU-hours."]}}